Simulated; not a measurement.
{"formula": "Ti4AlC3", "space_group": "P6_3/mmc", "property": "surface energy and work function", "of": {"face": "(0 0 0 1)", "terminations": ["Ti, with C at 1.06 Å beneath it as cut", "Al, with Ti at 2.29 Å beneath it as cut"]}, "method": {"name": "r²SCAN on a slab", "program": "dft", "known_error": "In our r²SCAN tests, work functions were 0.2 eV too low on average and up to 0.7 (37 faces of 16 crystals), and five elements' mean surface energies within 21% of measurement; compounds' are untested."}, "notes": ["The surface stress is rough: in our test on one face of a metal, it went from 0.8 to 1.9 N/m with the mesh and the thickness.", "The cut breaks 36.7 Ti–Al (2.89 Å) bonds per nm², for the two new faces together.", "The slab's two sides differ, so its energy and stress are their means, and any pair of numbers is in the order of the terminations.", "The slab is bare and stoichiometric. A learned potential (PET-OMat) chose its cut and starting positions, from which r²SCAN relaxed it, with its middle held. A reconstruction may have been missed, and no other thickness was tried."], "values": {"mean_surface_energy_J_per_m2": 2.13, "work_function_eV": [4.72, 4.3], "mean_tensile_surface_stress_averaged_over_directions_N_per_m": 1.3, "outer_atoms_move_out_from_slab_middle_A": [{"Ti": -0.02}, {"Al": -0.05}]}, "structure": {"cell": {"a": 3.073, "c": 23.57}, "sites": [["Ti", "4e", 0, 0, 0.153], ["Ti", "4f", "1/3", "2/3", 0.0509], ["Al", "2c", "1/3", "2/3", 0.25], ["C", "2a", 0, 0, 0], ["C", "4f", "1/3", "2/3", 0.6081]], "relaxed_in": "r²SCAN", "starting_structure": "a calculated one, made by putting other elements into a structure from the Materials Project or the Crystallography Open Database and relaxing it with the learned potential PET-OMat", "slab": {"atoms": 16, "thickness_A": 23.6, "surface_cell": {"a": 3.07, "b": 3.07, "gamma": 120.0}}}, "ground_state": {"method": "r²SCAN", "program": "dft", "energy_above_hull_meV_per_atom": 0, "magnetic_order": "none"}, "run_times": {"this_property": ["The learned potential PET-OMat, first guess at the structure, which DFT may not use (16 atoms): 12 s on 4 vCPUs (Intel Xeon).", "The learned potential PET-OMat, screening and relaxations of candidate slabs, 4 runs: from 38 s (at most 112 atoms, 1 face) to 2.2 min (at most 112 atoms, 11 faces) on 16 vCPUs, summing to 5.3 min.", "r²SCAN relaxation in a fixed cell (16 atoms, 144 k-points, cell with vacuum, 4 steps): 50 s on 4 vCPUs (AMD EPYC 7R13).", "r²SCAN single point, 4 runs (16 atoms): from 28 s (324 k-points, cell with vacuum) to 4.1 min (1,350 k-points) on 4 vCPUs, summing to 8.0 min.", "r²SCAN relaxation in a fixed cell, 2 runs (64 atoms, 24 k-points, cell with vacuum, 5 steps): 81 s to 2.5 min each on 16 vCPUs (AMD EPYC).", "r²SCAN single point, 2 runs (64 atoms, 54 k-points, cell with vacuum): 78 s to 2.8 min each on 16 vCPUs (AMD EPYC).", "Together these used 4.1 vCPU-hours.", "These runs were for 3 cuts of its faces together."]}}